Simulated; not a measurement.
{"formula": "GaPSe2S2", "space_group": "P222", "property": "large polarons", "method": {"name": "r²SCAN+rVV10, by Fröhlich's model and Feynman's solution of it, from the band masses, the Born charges and the vibrations at Γ, with the response to a field in r²SCAN", "program": "dft", "known_error": "In our tests on six simple semiconductors and halides, the electrons' coupling lay within 20% of the value that follows from measurements in five (listed by Devreese, arXiv:cond-mat/0004497) and was half of it in CuCl (whose measured phonon we took from memory), and holes, edges of d or f bands and compounds of Pb, Bi or Po weren't tested."}, "notes": ["Spin–orbit coupling is left out. Where an edge is made of the levels of Se, other than s levels, it can change that carrier's mass severalfold, and the other values change with the mass.", "Masses are in electron masses, at the polar phonons' energy from each band edge, and α is the Fröhlich coupling. The model leaves out short-range forces, which can trap a carrier whatever its α.", "Here k is in the reciprocal vectors of the cell that is given.", "The remaining notes are on the crystal's structure and ground state.", "The gap in r²SCAN+rVV10 is typically 20 to 30% too narrow, by our tests."], "caution": "Some of these results are doubtful; see the notes after them.", "values": {"electron_frohlich_coupling": null, "electron_polaron_binding_meV": null, "electron_polaron_mass_m_e": null, "hole_frohlich_coupling": 1.01, "hole_polaron_binding_meV": 40, "hole_polaron_mass_m_e": 1.4, "mean_longitudinal_polar_phonon_meV": 39}, "structure": {"cell": {"a": 5.777, "b": 6.03, "c": 9.221}, "sites": [["Ga", "1a", 0, 0, 0], ["Ga", "1f", 0.5, 0, 0.5], ["P", "1b", 0.5, 0, 0], ["P", "1h", 0.5, 0.5, 0.5], ["Se", "4u", 0.2748, 0.2729, 0.3729], ["S", "4u", 0.2764, 0.1969, 0.8806]], "relaxed_in": "r²SCAN+rVV10", "starting_structure": "a calculated one, made by putting other elements into a structure from the Materials Project or the Crystallography Open Database and relaxing it with the learned potential PET-OMat"}, "ground_state": {"method": "r²SCAN+rVV10", "program": "dft", "energy_above_hull_meV_per_atom": 54, "magnetic_order": "none"}, "notes_on_the_results": {"notes": ["ε∞ is 4.76 and ε₀ is 6.18, and 1/ε∞ − 1/ε₀, as a mean over directions, is 0.0470. The longitudinal polar modes that screen most lie between 14 and 68 meV. One mean stands for them only roughly.", "Electrons, at Γ: the conductivity mass is 1.1, and α uses ⟨√m⟩² = 1.1. Summed over the polar modes, α is 0.95, and with a mean phonon of 39 meV the length √(ħ/2mω) is 9.4 Å. The polaron is bound by 37.2 meV, and its mass is 1.3. None of these numbers for the electrons counts as a value, since in r²SCAN+rVV10 another valley at the zone-boundary point k = (0.5, 0.5, 0), or a flat stretch of the band, lies within 0.05 eV of their edge, and the model leaves that out.", "Holes, at the zone-boundary point k = (0.5, 0, 0): the conductivity mass is 1.2, and α uses ⟨√m⟩² = 1.2. Summed over the polar modes, α is 1.01, and with a mean phonon of 39 meV the length √(ħ/2mω) is 8.9 Å. The polaron is bound by 39.7 meV, and its mass is 1.4.", "The stiffness against its softest strain is too small, or too uncertain, to tell whether the structure is mechanically stable."]}, "run_times": {"this_property": ["r²SCAN+rVV10 finite-difference Γ-point phonons with their ground state (12 atoms, 75 k-points): 6.1 min on 4 vCPUs (Intel Xeon 6975P-C).", "r²SCAN DFPT permittivity and Born charges with their ground state (12 atoms, 75 k-points, further k-points of its own for the field's response): 62 s on 4 vCPUs (Intel Xeon 6975P-C).", "r²SCAN+rVV10 single point with band energies, 2 runs (12 atoms, 36 k-points, bands at 56 k-points): 11 to 16 s each on 16 vCPUs (Intel Xeon).", "r²SCAN+rVV10 single point with band energies, 3 runs (12 atoms, 36 k-points): from 13 s (bands at 1 k-point) to 19 s (bands at 11 k-points) on 4 vCPUs (Intel Xeon), summing to 50 s.", "Together these used 39 vCPU-minutes."]}}